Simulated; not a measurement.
{"formula": "Ag", "space_group": "Fm-3m", "property": "relaxed structure and ground state", "method": {"name": "MS2", "program": "VASP 6.6.1", "in_general": "The crystal is relaxed with density functional theory in VASP, a plane-wave PAW code, using MS2, a meta-GGA functional, with spin. DFT starts from a learned potential's guess (PET-MAD or PET-OMat) where that lies near the starting structure, and from the starting structure too where the guess goes far. A few collinear magnetic orders are tried wherever a moment survives, and the relaxation keeps the starting symmetry unless such an order lowers it. All this is at 0 K, for perfectly ordered crystals, without zero-point energy, spin–orbit coupling, a Hubbard U or long-range dispersion forces. VASP gives the energies, forces and stresses, and our own optimiser moves the atoms and the cell, with the stress corrected for the finite cutoff. In our tests, runs on one structure settled in states up to 0.17 eV per atom apart, and volumes were up to 8% too small."}, "structure": {"cell": {"a": 4.06}, "sites": [["Ag", "4a", 0, 0, 0]], "relaxed_in": "MS2", "starting_structure": "a measured one from the Crystallography Open Database", "before_relaxation": {"space_group": "Fm-3m", "cell": {"a": 4.086}, "sites": [["Ag", "4a", 0, 0, 0]]}}, "values": {"volume_Å3_per_atom": 16.72, "density_g_per_cm3": 10.71, "formation_energy_eV_per_atom": 0.0, "band_gap_eV": 0.0, "magnetic_order": "none"}, "measured": ["Measured at 293 K: a = 4.086 Å (Suh et al., Journal of Materials Science, 1988; COD 9013045). The relaxed volume is 1.9% smaller."], "notes_on_the_results": {"notes": ["Relaxed Ag: space group Fm-3m, 1 atom in the primitive cell, 16.72 Å³ per atom, 10.71 g/cm³", "Neighbours: Ag has 12 Ag at 2.87 Å [cuboctahedron].", "Formation energy: 0.000 eV per atom, from fcc Ag (space group Fm-3m).", "Magnetism: no moments. No lower state came from starting with parallel spins.", "Band gap (MS2): none, so it is a metal. The density of states at the Fermi level, averaged over about 0.1 eV, is 0.26 per eV per atom."]}, "run_times": {"this_calculation": ["VASP, MS2 single point, 3 runs (1 atom, light settings): from 22 s (13×13×13 k-mesh) to 32 s (13×13×13 k-mesh, spin-polarised) on 4 vCPUs (Intel Xeon), summing to 84 s.", "The learned potential PET-OMat, finite-difference Hessian to precondition DFT's relaxation, 2 runs (1 atom): 8 to 9 s each on 4 vCPUs (AMD EPYC).", "VASP, MS2 relaxation, 2 runs (1 atom, 3 steps): 75 s (14×14×14 k-mesh) and 1.9 min (19×19×19 k-mesh) on 4 vCPUs (Intel Xeon).", "VASP, MS2 single point with band energies (1 atom, 14×14×14 k-mesh, bands at 199 k-points): 69 s on 4 vCPUs (Intel Xeon).", "Together these used 24 vCPU-minutes."]}}